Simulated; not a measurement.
{"formula": "CsSmMnSe3", "space_group": "Cmcm", "property": "magnetic ordering temperature, exchange couplings and magnons", "method": {"name": "r²SCAN linear response, with a classical Monte Carlo", "program": "Our DFT code and UppASD 6.0.2"}, "notes": ["The spins are turned slightly, with all the electrons free to relax, and the energy is mapped on E = −Σ J e·e over pairs of unit vectors, so a positive J favours parallel spins.", "The Curie–Weiss temperature is much rougher than an ordering temperature, and can have the wrong sign where couplings compete.", "A coupling's neighbours are the number of such pairs that an atom of its first site has, on average.", "With the same couplings, quantum spins S would have mean-field and Curie–Weiss temperatures (S + 1)/S times as large as these classical ones.", "The remaining notes are on the crystal's structure and ground state.", "Sm is calculated as trivalent, with its 4f electrons held in the core, so their moment and levels are left out. Its PAW file is pslibrary's, regenerated with an added f projector that was set by agreement with VASP.", "Sm's empty 4f level may really lie below the conduction band, and narrow the gap.", "Without a U, the gap in r²SCAN+rVV10 of a compound with moments on an open d shell can be several times too narrow.", "r²SCAN+rVV10 can choose the wrong magnetic order, or give one to a crystal that really has none."], "caution": "Some of these results are doubtful; see the notes after them.", "structure": {"cell": {"a": 4.231, "b": 15.733, "c": 11.189}, "sites": [["Cs", "4c", 0, 0.2606, 0.25], ["Sm", "4a", 0, 0, 0], ["Mn", "4c", 0, 0.5403, 0.25], ["Se", "4c", 0, 0.947, 0.25], ["Se", "8f", 0, 0.3786, 0.5593]], "relaxed_in": "r²SCAN+rVV10", "starting_structure": "a measured one from the Crystallography Open Database"}, "values": {"neel_temperature_without_4f_moments_K": 90, "mean_field_temperature_without_4f_moments_K": 201, "curie_weiss_temperature_without_4f_moments_K": -259, "model_keeps_the_order": true, "magnon_bandwidth_meV": 24, "fastest_magnon_speed_km_per_s": 16, "mean_spins_with_what_they_induce_μB": {"Mn": 4.92}, "chief_couplings": [{"pair": "Mn–Mn", "distance_Å": 4.23, "neighbours": 2, "spins": "opposed", "J_meV": -17.5}, {"pair": "Mn–Mn", "distance_Å": 5.74, "neighbours": 2, "spins": "parallel", "J_meV": -3.8}, {"pair": "Mn–Mn", "distance_Å": 7.13, "neighbours": 4, "spins": "opposed", "J_meV": -6.1}, {"pair": "Mn–Mn", "distance_Å": 8.91, "neighbours": 4, "spins": "half opposed", "J_meV": -0.15}]}, "ground_state": {"method": "r²SCAN+rVV10", "program": "our DFT code", "energy_above_hull_meV_per_atom": 0, "magnetic_order_without_4f_moments": "antiferromagnetic"}, "notes_on_the_results": {"notes": ["In this calculation it is an insulator. The 4f spins of Sm are left out, since those electrons are held in the core. So these results are for the other spins alone. In the real crystal the 4f spins couple to those, which can change the order, its temperature and its magnons, most where the other spins' own couplings are weak.", "All of one atom's couplings add up to: Mn +52.1 meV. In such a sum each counts as positive where it favours this order. The model fades them out between 7 and 14 Å, and each sum is of the faded ones, though the chief couplings are given whole. In the model, parallel spins lie 60 meV per spin above this order, with the structure held.", "This order isn't quite stable in the model, but cooling it in UppASD finds nothing that is lower by a thousandth of its energy.", "In one direction its order has next to no stiffness, since its layers or chains are hardly coupled or since couplings cancel, and a lone layer or chain of such spins never quite orders. So the Monte Carlo's figure is only an estimate: the temperature at which the order spreads across the finite sample that was simulated, or across one of its layers. Whether and where the real crystal orders would depend on its anisotropy and on quantum fluctuations, which are left out.", "The magnons are from linear spin-wave theory without anisotropy. The long waves' speed in the slowest direction couldn't be settled.", "The response is on a k-mesh of 36 points, with a smearing of 0.05 eV.", "For Cr, Mn, Fe and Ni, r²SCAN's couplings are usually too strong (judging by Alaei et al., arXiv:2504.15764). Classical spins order too low, which partly hides that in the temperature."]}, "run_times": {"this_property": ["Our DFT code, r²SCAN single point (24 atoms, 24 k-points, spin-polarised, light settings): 18 s on 16 vCPUs (AMD EPYC).", "Our DFT code, r²SCAN single point with exchange couplings (24 atoms, 36 k-points, spin-polarised): 8.9 min on 16 vCPUs (Intel Xeon).", "UppASD, classical Heisenberg Monte Carlo temperature scan with the model's ground state and spin waves (4 spins and 132 couplings per cell, supercells of some thousands of spins): 2.2 min on 2 vCPUs (AMD EPYC).", "Together these used 2.5 vCPU-hours."]}}